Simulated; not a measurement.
{"formula": "MgAl2SiN4", "space_group": "I-42m", "property": "point defect", "of": {"defect": "Be on Al's site"}, "method": {"name": "r²SCAN supercell at one k-point, searched from several starting structures in PBEsol, corrected for its size, and set against HSE06's band edges", "program": "VASP 6.6.1, with our DFT code for the band edges and the permittivity, and pydefect 0.10.1 for the correction", "known_error": "Twenty-four acceptors' levels were 0.26 eV from measured ones on average, and mostly too deep, and localised holes were up to 0.8 eV too deep; formation energies were 0.5 eV off for Schottky and Frenkel pairs, nearly all in halides, and a like calculation of neutral oxygen vacancies was 0.8 eV off."}, "notes": ["Charges from +3 to −1 were calculated, in a supercell of 80 atoms whose images lie 9.5 Å apart. There, at one mean-value k-point, away from Γ, VASP relaxed 18 defect structures with PBEsol, and then, with r²SCAN, the best at each charge that the defect held. A relaxation stops, often at its first step in the second functional, once it is predicted to gain under 4 meV more in the first or 8 meV in the second, and that gain is counted. One that runs out of steps may have up to 50 meV left. The size correction (after Kumagai and Oba) uses a static permittivity of 7.8 to 8.6 by axis.", "Aligned by the mean electrostatic potential, HSE06's valence-band top lies 0.69 eV below r²SCAN's, and its conduction-band bottom 0.01 eV below r²SCAN's, whose gap is 3.80 eV with the supercell's settings. Unless it is said below, a deep level stays put while those edges move, so its depth changes by that edge's shift.", "Each charge's spin was chosen at a k-point that splits degenerate levels, and in PBEsol unless another came close there, so a higher one may be the true one. Only the nearest neighbours are listed, so longer bonds may be left out. HSE06 often makes so wide a gap too narrow, by a few tenths of an eV or, in the widest, by over 2 eV, so levels may lie further from one edge or both than is given, and one just inside the true gap may be missed. The edges' error also passes into the formation energies of charged states, and of those with a shallow or localised carrier.", "The remaining notes are on the crystal's structure and ground state.", "The gap in r²SCAN is typically 20 to 30% too narrow, by our tests."], "caution": "Some of these results are doubtful; see the notes after them.", "values": {"host_band_gap_eV": 4.48, "stable_charges": [0, -1], "further_charges_may_be_stable": true, "transition_levels": [{"charges": "0/-1", "above_valence_band_eV": 1.22, "below_conduction_band_eV": 3.26, "kind": "hole localised at the defect"}], "formation_energy_with_fermi_level_at_valence_band_top_eV": {"0": 2.6, "-1": 3.82}, "formation_energy_with_fermi_level_in_mid_gap_eV": 1.58, "growth_for_these_energies": {"favours_the_defect": "most", "chemical_potentials_from_elements_at_0_K_eV": {"Be": -1.38, "Al": -2.23}, "in_equilibrium_with": ["the phases into which the crystal would decompose, in its place", "N₂ gas at 1000 K and 1 bar", "solid AlN from the Materials Project", "solid MgSiN₂ from the Materials Project", "solid MgBe₂N₂ from the Materials Project", "solid BeSiN₂ from the Materials Project"]}, "unpaired_electrons": {"0": 1, "-1": 0}, "capture_of_a_carrier": {"charge_before": 0, "captures": "electron", "zero_phonon_line_eV": 3.26, "relaxation_energy_eV": 0.75, "mean_phonon_energy_meV": 83, "huang_rhys_factor": 9.0, "classical_barrier_to_nonradiative_capture_eV": 2.12, "emission_peak_if_radiative_eV": 2.52, "emission_width_at_300_K_eV": 0.61}}, "structure": {"cell": {"a": 4.466, "c": 8.417}, "sites": [["Mg", "2a", 0, 0, 0], ["Al", "4d", 0, 0.5, 0.25], ["Si", "2b", 0, 0, 0.5], ["N", "8i", 0.2211, 0.2211, 0.3737]], "relaxed_in": "r²SCAN", "starting_structure": "a calculated one from the Alexandria database"}, "ground_state": {"method": "r²SCAN", "program": "our DFT code", "energy_above_hull_meV_per_atom": 43, "magnetic_order": "none"}, "notes_on_the_results": {"notes": ["At the level (0/−1) the hole is localised on a single N (one with 1 Al, 1 Be, 1 Mg and 1 Si neighbours). Its energy is taken from the orbital that it empties, in the distorted cell with that orbital filled, since r²SCAN would spread it out, and moves with the valence-band top from r²SCAN to HSE06.", "At a charge of −1, it has 4 N at 1.83 to 1.85 Å, where Al had 4 N at 1.90 Å. At a charge of +1, with two unpaired electrons and 68% of the atoms' spin on four N, it has 4 N at 1.79 to 1.88 Å, where Al had 4 N at 1.90 Å. At a charge of +2, with three unpaired electrons and 66% of the atoms' spin on six N, it has 4 N at 1.82 to 1.85 Å, where Al had 4 N at 1.90 Å. At a charge of 0 the defect has the localised hole. 57% of its orbital is on one N, with 17% on another N nearby. The first N's bond to Si, of 1.74 Å, lengthens by 0.04 Å, its bond to Be, of 1.83 Å, lengthens by 0.12 Å, its bond to Al, of 1.88 Å, lengthens by 0.06 Å, and its bond to Mg, of 2.03 Å, lengthens by 0.13 Å.", "At a charge of +3 it or the atoms near it can rearrange, but the best such structure that was found misses being stable by 0.68 eV where it comes nearest: it has 3 N at 1.59 to 1.67 Å, where Al had 4 N at 1.90 Å (of which 1 N is now 2.28 Å away), and lies 0.6 Å off the site, and one N atom has moved 1.4 Å off its site, and two N have formed a bond of 1.35 Å.", "These energies put the crystal 43 meV per atom above its competing phases of other formulas, so it is taken as level with them, which narrows the chemical potentials' range or fixes them.", "At a charge of 0 the defect can capture an electron from the conduction-band bottom, which frees 3.26 eV. The atoms then move, by 1.0 amu^½ Å in mass-weighted distance, and give 0.75 eV to phonons, so the emission peaks at 2.52 eV. Of that relaxation, 0.22 eV is the correction for the cell's size, mostly for the ions' polarisation beyond it. The motion and its forces are only those within the cell. By the forces that set off that motion, the phonons' mean energy is 83 meV, and so the Huang–Rhys factor is 9.0. That makes the band 0.59 eV wide at half its height in the cold, and 0.61 eV at 300 K. The two states' parabolas cross 2.1 eV up, which is the classical barrier to capture without light. Any error in HSE06's gap passes into these energies. Stiff modes rule the phonons' mean energy, so the Huang–Rhys factor is a lower bound. In our tests in GaN, this method's emission peaks were 0.15 to 0.9 eV too low.", "At a charge of +2, but for the move of the valence-band top to HSE06's, holes are bound hardly more deeply than in the perfect crystal, if at all, and may lie on the host. So that charge isn't counted. At a charge of +1, but for the move of the valence-band top to HSE06's, holes are bound hardly more deeply than in the perfect crystal, if at all, and may lie on the host. So that charge isn't counted. By this method a hole also traps itself in the perfect crystal, by 0.37 eV, so no more than the rest of its depth binds it to the defect. Whether a charge more positive than 0 is stable isn't known, since that turns on an energy that this method can't give.", "These numbers aren't settled, and are only for information. With the Fermi level at the valence-band top, the formation energy came out at 2.58 eV at a charge of +3, 1.90 eV at +2 and 2.05 eV at +1. Counted from the valence-band top, the runs put the level (+2/+1) at 0.15 eV and the level (+1/0) at 0.54 eV.", "N₂ is taken as no richer than at 1000 K and 1 bar, and all else is at 0 K. With the Fermi level less than 0.66 eV below the conduction-band bottom its energy is below zero, so it would form until it had pushed the Fermi level back."]}, "run_times": {"this_property": ["Our DFT code, r²SCAN single point (8 atoms, 5×5×5 k-mesh): 6 s on 4 vCPUs (AMD EPYC).", "Our DFT code, HSE06 single point with band energies (8 atoms, 75 k-points, bands at 4 k-points): 20 s on 16 vCPUs (AMD EPYC).", "Our DFT code, r²SCAN single point with band energies (8 atoms, 245 k-points, bands at 4 k-points): 7 s on 4 vCPUs (AMD EPYC).", "Our DFT code, r²SCAN DFPT Γ-point phonons, permittivity and Born charges with their ground state (8 atoms, 5×5×5 k-mesh, further k-points of its own for the field's response): 16 s on 4 vCPUs (Intel Xeon 6975P-C).", "pydefect, finite-size charge corrections, 24 runs: 2 to 3 s each on 4 vCPUs (AMD EPYC), summing to 58 s.", "Its runs, timed or not, include those on the perfect crystal, and any on an element, but not those behind its hull of competing phases."]}}